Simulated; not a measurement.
{"formula": "SnOF2", "space_group": "Pca2_1", "property": "spin–orbit splittings at the band edges", "method": {"name": "r²SCAN with spin–orbit coupling", "program": "dft", "known_error": "In our tests on 11 semiconductors with no atom heavier than tellurium, r²SCAN's split-off energies were typically 5% under the measured ones (in Carrier and Wei, arXiv:cond-mat/0403409), while its gaps are usually too narrow, and its spin splittings have had only one test against measurement (Sakano et al., arXiv:1205.3005)."}, "notes": ["The bands, and so the gap, were made self-consistent with spin–orbit coupling, with no atom moved.", "Coordinates of k are in the reciprocal axes of the conventional cell.", "The remaining notes are on the crystal's structure and ground state.", "The gap of a halide in r²SCAN+rVV10 is typically 25 to 35% too narrow, by our tests."], "structure": {"cell": {"a": 5.159, "b": 7.509, "c": 5.164}, "sites": [["Sn", "4a", 0.0125, 0.1674, 0], ["O", "4a", 0.1461, 0.0628, 0.3478], ["F", "4a", 0.1701, 0.3881, 0.0748], ["F", "4a", 0.1811, 0.7407, 0.1782]], "relaxed_in": "r²SCAN+rVV10", "starting_structure": "a calculated one from the Open Quantum Materials Database"}, "values": {"r²SCAN_gap_without_the_coupling_eV": 3.02, "r²SCAN_gap_with_the_coupling_eV": 3.02, "valence_top_at": "near k = (0, 0.33, 0)", "conduction_bottom_at": "Γ", "valence_spin_splitting_meV": 0, "valence_spin_splitting_coefficient_α_eV_Å": "under 0.05", "conduction_spin_splitting_meV": 0, "conduction_spin_splitting_coefficient_α_eV_Å": "under 0.05"}, "ground_state": {"method": "r²SCAN+rVV10", "program": "dft", "energy_above_hull_meV_per_atom": 90, "magnetic_order": "none"}, "notes_on_the_results": {"notes": ["Without the coupling, neither edge is a threefold level that lies clear of the other bands, so no split-off energy is given.", "Spins at the valence edge: the band's two branches lie within 1 meV of each other. Near the zone-boundary point k = (0, 0.5, 0) they have no splitting that is linear in k, or one with a coefficient under 0.05 eV Å.", "Spins at the conduction edge: the band's two branches lie within 1 meV of each other. Near Γ they have no splitting that is linear in k, or one with a coefficient under 0.05 eV Å. The fit gives about 0.005, which is too small to be resolved here."]}, "run_times": {"this_property": ["r²SCAN single point, 2 runs (16 atoms): 9 s (75 k-points) and 21 s (200 k-points) on 4 vCPUs (AMD EPYC).", "r²SCAN single point with band energies (16 atoms, 75 k-points, bands at 91 k-points): 9 s on 16 vCPUs (AMD EPYC).", "r²SCAN single point with band energies (16 atoms, 75 k-points, bands at 12 k-points): 15 s on 4 vCPUs (AMD EPYC).", "r²SCAN+SOC single point with band energies (16 atoms, 75 k-points, with a search for the band edges over many further k-points): 44 s on 16 vCPUs (AMD EPYC).", "Together these used 17 vCPU-minutes."]}}